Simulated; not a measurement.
{"material": "amorphous Sb₄₉Te₅₁", "family": "selector and phase-change alloys", "design": {"base": "Sb", "second": "Te", "second_percent": 51, "third": null, "third_percent": 0, "fourth": null, "fourth_percent": 0}, "nominal_atomic_percent": {"Sb": 49.0, "Te": 51.0}, "method": "One cell of this glass, which learned potentials quenched from the melt and DFT then relaxed. One cell's values scatter about the glass's. The melts were cooled under a load, which was chosen to bring six trial glasses near their measured densities. So fast a quench leaves more disorder than a real glass has, and the composition may really crystallise or unmix. The cells were relaxed in r²SCAN+rVV10 at one k-point, without spin, first by VASP and then more tightly by our DFT code, which moved this cell's atoms by up to 0.04 Å. The density, the neighbours, the spectrum and HSE06's levels are our DFT code's, of the cells as it left them. The moduli, the formation energy and any dielectric constant are VASP's, of the cells as VASP had left them. A cell counts as relaxed if no force is over 0.15 eV/Å. A learned potential proposes how the ions follow a strain or a field, and directions in which it slides are pinned. That can leave one cell's modulus a fifth too high. The moduli are Voigt's averages, an upper bound. Neighbours are counted within 0.4 Å of the sum of their covalent radii but not across four-membered rings, and their means are over the atoms. The mean bond length averages each kind of bond's median. The formation energy is from the elements' crystals and molecules, whose runs had their own cutoff and k-meshes, with no correction. The electrons' responses are plain r²SCAN's. The spectrum is our DFT code's, of independent electrons on a 2×2×2 mesh, with the empty bands raised by HSE06's shift. Tauc's line is fitted where α is 100,000 to 400,000 per cm. The index is at 1550 nm, from that spectrum alone. The index leaves out the defects' absorption, below the Tauc gap or under 0.25 eV in r²SCAN. A nearly gapless cell's index can be a fifth from the others'. In plain r²SCAN this cell's gap is 0.29 eV at Γ, but 0.03 eV on the spectrum's mesh, so a gap at Γ overstates its band gap.", "check_against_measurements": {"summary": "Against measurements on chalcogenide films and glasses, this method's mean error, and its root-mean-square error in a change, were: density 3% low and 4% (32 cases, and 1 with no value); Young's modulus 14% low and 20% (32 cases); index 7% high and 11% (18 cases); dielectric constant κ 4% high and 24% (8 cases, and 2 with no value); Tauc gap 22% low and 29% (27 cases). Over amorphous materials of all sorts, they were 1% high and 2% for 50 bond lengths, and 1% high and 13% for 53 coordination numbers. Between like materials the Tauc gap did no better than predicting no change. There were too few cases to judge dielectric constant κ. No formation energy or thermal conductivity was compared. The check didn't have our DFT code's relaxation, spectra and levels, so the errors with those are untested.", "properties": {"density": {"bar": "met", "least_change_taken_as_resolved": "10%"}, "Young's modulus": {"bar": "missed, with an error in a change of 20%, against a bar of 13% and 44% for predicting no change", "least_change_taken_as_resolved": "22%"}, "refractive index": {"bar": "missed, with an error in a change of 11%, against a bar of 3.5% and 22% for predicting no change", "least_change_taken_as_resolved": "13%"}, "mean bond length": {"bar": "missed, with an error in a change of 2.7% among films, against a bar of 2% and 22% for predicting no change", "least_change_taken_as_resolved": "4%"}, "mean coordination number": {"bar": "missed, with an error in a change of 13% (15% among films), against a bar of 10% and 69% for predicting no change", "least_change_taken_as_resolved": "17%"}}, "failed": {"Tauc gap, between like materials": "an error in a change of 29%, against a bar of 9% and 24% for predicting no change"}}, "atoms_in_the_cell": {"Sb": 50, "Te": 52}, "density_g_per_cm3": 5.919, "youngs_modulus_gpa": null, "mean_coordination": 2.706, "mean_bond_length_angstrom": 2.908, "formation_energy_ev_per_atom": 0.02, "refractive_index": 5.186, "tauc_gap_ev": 0.456, "bulk_modulus_gpa": null, "shear_modulus_gpa": null, "hse06_gap_between_levels_at_gamma_ev": 0.397, "failures": ["It gave no response to a field. As VASP had left it, its gap in r²SCAN is under 0.25 eV, which is too narrow for a finite field."], "structure_from_the_learned_potential": {"cubic_cell_side_angstrom": 15.038, "positions_angstrom": {"Sb": [[6.791, 1.258, 10.608], [7.737, 0.544, 4.361], [2.288, 11.194, 5.626], [13.725, 6.565, 10.187], [4.359, 3.77, 6.528], [7.635, 6.685, 2.966], [0.318, 13.872, 2.955], [10.78, 6.474, 7.376], [2.548, 13.199, 14.926], [12.405, 0.841, 0.344], [8.398, 13.809, 10.527], [10.998, 11.764, 5.046], [2.231, 5.981, 12.501], [13.573, 5.914, 7.377], [11.889, 12.412, 12.654], [9.526, 3.767, 1.323], [7.582, 1.963, 14.82], [4.617, 14.887, 9.09], [5.151, 8.99, 9.884], [9.628, 8.583, 0.014], [13.203, 9.109, 2.337], [12.633, 13.375, 8.836], [11.567, 11.311, 0.273], [8.177, 8.878, 6.633], [1.235, 3.252, 3.454], [9.629, 10.866, 11.686], [2.071, 9.408, 2.784], [3.825, 0.457, 1.4], [4.083, 12.612, 12.525], [13.612, 10.064, 12.406], [14.8, 11.385, 8.605], [12.041, 2.601, 4.902], [10.47, 5.913, 3.319], [4.145, 7.516, 6.143], [13.377, 1.923, 11.596], [5.684, 10.416, 3.543], [9.717, 4.316, 5.689], [9.108, 12.746, 0.665], [2.165, 9.156, 14.915], [12.389, 14.094, 6.03], [6.615, 5.191, 12.121], [14.193, 8.422, 5.993], [8.213, 13.168, 7.725], [0.344, 12.048, 11.332], [10.669, 2.763, 8.499], [2.917, 0.241, 5.718], [7.525, 5.533, 9.297], [0.231, 7.322, 3.47], [14.782, 4.336, 0.055], [3.869, 1.854, 13.372]], "Te": [[3.19, 13.418, 3.396], [1.084, 3.379, 12.744], [2.651, 14.719, 11.183], [14.984, 10.862, 0.218], [10.865, 0.858, 10.614], [2.491, 10.293, 11.665], [14.622, 0.416, 9.237], [6.053, 12.248, 9.888], [8.466, 12.775, 4.248], [9.967, 14.899, 14.028], [12.273, 13.271, 2.152], [7.541, 2.712, 8.194], [14.875, 6.996, 13.728], [5.698, 10.33, 6.464], [13.442, 4.529, 3.411], [2.174, 5.201, 1.525], [14.618, 11.553, 4.729], [7.934, 6.333, 0.009], [11.419, 8.311, 4.695], [10.348, 11.133, 7.799], [4.095, 2.318, 3.982], [2.208, 12.963, 7.838], [10.479, 5.277, 10.031], [5.774, 14.467, 6.23], [4.348, 11.08, 0.375], [14.239, 14.892, 13.272], [0.609, 1.511, 1.215], [10.464, 8.214, 12.419], [11.958, 3.396, 13.981], [2.795, 2.102, 8.157], [8.602, 3.107, 12.33], [5.213, 3.582, 0.244], [2.128, 5.372, 5.846], [4.474, 7.898, 2.955], [7.061, 6.322, 5.92], [7.717, 11.184, 13.744], [4.522, 3.533, 11.078], [6.536, 14.644, 1.831], [5.349, 8.243, 12.51], [4.602, 6.293, 8.831], [13.75, 2.883, 8.0], [1.809, 8.976, 7.372], [10.489, 1.435, 2.747], [6.068, 14.968, 13.268], [1.463, 6.516, 9.841], [7.962, 8.569, 9.478], [9.942, 0.346, 6.717], [12.775, 9.211, 9.67], [8.32, 9.592, 3.093], [7.355, 3.71, 3.18], [12.001, 7.091, 0.75], [0.061, 0.681, 5.12]]}}, "structure_relaxed_by_dft": {"cubic_cell_side_angstrom": 15.283, "positions_angstrom": {"Sb": [[6.855, 1.188, 10.722], [8.0, 0.458, 4.323], [2.511, 11.528, 5.676], [13.984, 6.864, 10.253], [4.494, 3.734, 6.44], [8.27, 6.779, 3.322], [0.362, 14.116, 3.002], [11.104, 6.454, 7.475], [2.193, 13.386, 14.922], [12.38, 0.921, 0.206], [8.49, 14.042, 10.664], [11.337, 11.984, 5.175], [2.371, 5.99, 12.509], [13.949, 6.084, 7.463], [11.988, 12.328, 13.528], [9.445, 3.862, 1.408], [7.627, 1.907, 15.082], [4.572, 14.851, 9.109], [5.273, 8.928, 10.122], [9.925, 8.741, 0.031], [13.461, 9.24, 2.456], [12.836, 13.52, 9.044], [11.472, 11.527, 0.965], [8.269, 9.017, 6.844], [1.471, 3.341, 3.327], [9.834, 11.007, 12.104], [2.116, 9.541, 2.986], [3.435, 0.351, 1.007], [4.024, 12.857, 12.759], [13.792, 10.133, 12.954], [14.851, 11.377, 9.039], [12.464, 2.519, 5.004], [11.105, 5.802, 3.432], [4.178, 7.688, 6.258], [13.379, 2.238, 11.837], [5.799, 10.597, 3.716], [10.227, 4.254, 5.802], [8.934, 13.006, 0.786], [2.168, 9.303, 0.064], [12.754, 14.236, 6.248], [6.737, 5.142, 12.281], [14.39, 8.621, 6.086], [8.443, 13.445, 7.842], [0.232, 12.12, 11.762], [10.717, 2.61, 8.61], [3.018, 0.237, 5.723], [7.774, 5.467, 9.428], [0.243, 7.473, 3.641], [15.207, 4.616, 15.183], [3.943, 2.002, 13.508]], "Te": [[3.332, 13.772, 3.332], [1.057, 3.42, 12.818], [2.683, 14.938, 11.265], [15.093, 10.85, 0.291], [11.043, 0.798, 10.777], [2.468, 10.489, 11.995], [14.798, 0.428, 9.278], [6.094, 12.491, 10.073], [8.836, 12.983, 4.22], [9.99, 15.084, 14.31], [12.531, 13.729, 2.368], [7.627, 2.69, 8.343], [0.032, 7.119, 13.779], [5.859, 10.558, 6.613], [13.82, 4.457, 3.474], [2.235, 5.372, 1.379], [15.091, 11.949, 4.862], [7.995, 6.759, 0.374], [11.649, 8.302, 4.768], [10.489, 11.363, 7.87], [4.202, 2.271, 3.933], [2.307, 13.295, 7.945], [10.616, 5.185, 10.107], [5.973, 14.766, 6.187], [4.097, 11.46, 0.465], [14.205, 0.015, 13.315], [0.815, 1.533, 1.154], [10.403, 8.246, 12.622], [12.015, 3.483, 14.094], [2.851, 2.142, 8.077], [8.596, 2.869, 12.331], [5.402, 3.749, 15.231], [2.358, 5.474, 5.757], [4.574, 8.121, 3.033], [7.179, 6.486, 6.037], [7.792, 11.288, 14.033], [4.558, 3.671, 11.17], [6.635, 15.159, 1.869], [5.232, 8.043, 12.724], [4.669, 6.458, 8.854], [13.782, 2.744, 8.075], [1.88, 9.244, 7.35], [10.624, 1.639, 2.769], [6.073, 15.265, 13.493], [1.457, 6.817, 9.943], [8.105, 8.648, 9.677], [10.245, 0.219, 6.774], [12.848, 9.477, 9.958], [8.416, 9.724, 3.328], [7.187, 4.125, 3.073], [12.351, 7.271, 0.759], [0.236, 0.837, 5.021]]}}, "structure_as_vasp_had_left_it": {"cubic_cell_side_angstrom": 15.281, "positions_angstrom": {"Sb": [[6.843, 1.183, 10.717], [8.021, 0.469, 4.328], [2.515, 11.529, 5.663], [13.971, 6.849, 10.265], [4.494, 3.737, 6.448], [8.262, 6.764, 3.323], [0.376, 14.13, 2.997], [11.088, 6.463, 7.468], [2.193, 13.386, 14.933], [12.382, 0.938, 0.202], [8.497, 14.038, 10.653], [11.347, 11.968, 5.167], [2.391, 5.969, 12.49], [13.937, 6.08, 7.464], [11.986, 12.338, 13.523], [9.433, 3.864, 1.397], [7.632, 1.906, 15.072], [4.569, 14.854, 9.114], [5.265, 8.944, 10.13], [9.909, 8.758, 0.034], [13.461, 9.244, 2.452], [12.844, 13.523, 9.04], [11.473, 11.531, 0.968], [8.275, 9.012, 6.84], [1.467, 3.347, 3.343], [9.822, 11.017, 12.098], [2.122, 9.542, 2.982], [3.445, 0.37, 0.997], [4.032, 12.843, 12.764], [13.784, 10.125, 12.95], [14.876, 11.383, 9.041], [12.478, 2.524, 5.013], [11.106, 5.808, 3.414], [4.175, 7.691, 6.257], [13.393, 2.229, 11.821], [5.8, 10.595, 3.71], [10.219, 4.255, 5.788], [8.927, 13.022, 0.801], [2.177, 9.294, 0.047], [12.769, 14.23, 6.232], [6.716, 5.133, 12.314], [14.39, 8.63, 6.087], [8.433, 13.427, 7.825], [0.241, 12.123, 11.778], [10.693, 2.624, 8.6], [3.019, 0.23, 5.736], [7.759, 5.481, 9.447], [0.249, 7.465, 3.643], [15.188, 4.619, 15.175], [3.926, 1.977, 13.505]], "Te": [[3.342, 13.767, 3.349], [1.052, 3.403, 12.814], [2.665, 14.923, 11.275], [15.098, 10.853, 0.293], [11.037, 0.792, 10.764], [2.465, 10.464, 12.005], [14.8, 0.443, 9.268], [6.093, 12.479, 10.083], [8.847, 12.988, 4.197], [9.99, 15.09, 14.301], [12.549, 13.744, 2.347], [7.619, 2.698, 8.334], [0.056, 7.126, 13.762], [5.846, 10.549, 6.62], [13.826, 4.45, 3.446], [2.227, 5.375, 1.382], [15.084, 11.946, 4.854], [7.978, 6.763, 0.375], [11.645, 8.303, 4.772], [10.508, 11.343, 7.858], [4.21, 2.266, 3.941], [2.295, 13.286, 7.947], [10.606, 5.191, 10.11], [5.978, 14.763, 6.216], [4.109, 11.459, 0.473], [14.206, 0.004, 13.318], [0.814, 1.532, 1.159], [10.385, 8.247, 12.618], [12.02, 3.504, 14.076], [2.857, 2.133, 8.097], [8.599, 2.877, 12.327], [5.398, 3.757, 15.208], [2.339, 5.466, 5.769], [4.579, 8.11, 3.034], [7.178, 6.473, 6.051], [7.782, 11.286, 14.037], [4.557, 3.66, 11.152], [6.636, 15.155, 1.867], [5.211, 8.036, 12.74], [4.662, 6.468, 8.863], [13.785, 2.782, 8.076], [1.873, 9.242, 7.359], [10.621, 1.639, 2.768], [6.069, 15.25, 13.477], [1.449, 6.786, 9.92], [8.105, 8.641, 9.685], [10.244, 0.21, 6.771], [12.858, 9.475, 9.962], [8.424, 9.713, 3.341], [7.176, 4.109, 3.079], [12.348, 7.276, 0.746], [0.235, 0.845, 5.038]]}}, "notes_on_the_results": {"why_null": "Values of youngs_modulus_gpa, bulk_modulus_gpa and shear_modulus_gpa that aren't known to be sound are left out."}, "run_times": ["melt and quench on a learned NEP in LAMMPS, and an anneal on PET-MAD-S 1.6, 6 runs (98 to 102 atoms): 730 to 1,007 s each on 4 vCPUs (Intel Xeon).", "r²SCAN+rVV10 relaxation in our DFT code, 6 runs (98 to 102 atoms): 75 to 240 s each on 8 vCPUs (AMD EPYC, Intel Xeon).", "r²SCAN optical spectrum and HSE06 levels in our DFT code, 6 runs (98 to 102 atoms): 126 to 268 s each on 16 vCPUs (AMD EPYC, Intel Xeon)."]}